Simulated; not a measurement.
{"formula": "K2Y2PuS6", "space_group": "C2/m", "property": "effective masses", "method": {"name": "r²SCAN+rVV10 without spin–orbit coupling or phonons, as the bare bands' conductivity masses, averaged over each edge's carriers at 300 K", "program": "The DFT code and BoltzTraP2 26.3.1", "known_error": "We have no test on magnets or on bands as narrow as its electrons', whose masses depend strongly on the functional, and whose real carriers often hop as small polarons."}, "notes": ["A carrier's mass is the harmonic mean over directions.", "The distance to the next band is the least at one k-point, among the states within 0.1 eV of the edge.", "The masses are averaged over magnetic domains.", "A density-of-states mass is that of one band with both spins which would hold as many carriers.", "The moments are held in their order, which a real crystal may have lost at 300 K. Another order, even of nearly the same energy, can halve or double a heavy mass.", "Values are capped at 50 mₑ. A heavier mass is only rough, and the interpolation's noise can make it far too light.", "In reality an actinide's 5f bands are much changed by spin–orbit coupling and by correlation, which are left out, so the figures for any edge that is made of them are only a rough guide.", "Coordinates of k are in the reciprocal axes of the conventional cell.", "The remaining notes are on the crystal's structure and ground state.", "A partly filled 5f shell has several states in r²SCAN, and a calculation can end in one that is up to 0.1 eV per atom above the lowest, with another gap and another ranking of the magnetic orders.", "r²SCAN puts the filled 5f levels of plutonium too high and the empty ones too low, so the real gap may be much wider than r²SCAN's.", "r²SCAN+rVV10 can choose the wrong magnetic order, or give one to a crystal that really has none."], "caution": "Some of these results are doubtful; see the notes after them.", "values": {"electron_mass_mₑ": 8.1, "electron_masses_by_direction_mₑ": {"along b": 3.6, "along a": 11, "normal to the ab plane": "over 50"}, "electron_density_of_states_mass_mₑ": 8.0, "effective_density_of_conduction_states_at_300_K_per_cm3": 5.7e+20, "conduction_bottom_at": "near k = (0.26, 0.61, −0.14)", "distance_to_the_next_conduction_band_of_its_spin_eV": 0.15, "distance_to_the_conduction_bottom_of_the_other_spin_eV": 1.07, "hole_mass_mₑ": 1.5, "hole_masses_by_direction_mₑ": {"along b": 0.84, "at 2° from a": 1.4, "at 2° from the normal to the ab plane": 11}, "hole_density_of_states_mass_mₑ": 1.2, "effective_density_of_valence_states_at_300_K_per_cm3": 3.5e+19, "valence_top_at": "Γ", "distance_to_the_next_valence_band_of_its_spin_eV": 0.38, "distance_to_the_valence_top_of_the_other_spin_eV": 0.63}, "structure": {"cell": {"a": 6.909, "b": 11.994, "c": 7.731, "beta": 107.62}, "sites": [["K", "4g", 0, 0.1686, 0], ["Y", "4h", 0, 0.3338, 0.5], ["Pu", "2c", 0, 0, 0.5], ["S", "4i", 0.259, 0, 0.3014], ["S", "8j", 0.2295, 0.1653, 0.6985]], "relaxed_in": "r²SCAN+rVV10", "starting_structure": "a calculated one from the Alexandria database"}, "ground_state": {"method": "r²SCAN+rVV10", "program": "dft", "energy_above_hull_meV_per_atom": 33, "magnetic_order": "ferromagnetic", "kind_of_order_is_decided_in_this_method": false}, "notes_on_the_results": {"notes": ["Electrons, whose edge lies at a point near k = (0.26, 0.61, −0.14): 3.57 mₑ along b, 11.4 along a and 370 normal to the ab plane, with a harmonic mean of 8.10. Their density-of-states mass, that of one band with both spins which would hold as many carriers as all their valleys do, is 8.04 mₑ. At the edge's own wavevector, the next band of its spin lies 0.33 eV higher. Among the states within 0.1 eV of the edge, that vertical distance falls to about 0.15 eV. The other spin's edge lies about 1.07 eV higher.", "HSE06 puts the conduction bottom at zone-boundary point k = (0, 1, 0), so the electrons' masses may differ from these.", "The gap of these bands, 0.74 eV, is well under HSE06's, 2.05, so their edges may be other states than the real ones, or have other shapes.", "The remaining notes are on the crystal's structure and ground state.", "The ground state's moments on plutonium are the spins alone, without the orbital moments that spin–orbit coupling brings. The real moments on plutonium, and their order, may be quite different, or they may vanish.", "The magnetic order is undecided, since the lowest states are too close to rank with confidence.", "The gap depends on the order: in r²SCAN+rVV10 and on the same k-points, another state, with opposed spins and no net moment, has a gap that is 0.17 eV wider.", "A distortion to a lower symmetry strains the crystal by up to 0.4% and shifts atoms by up to 0.01 Å, which is averaged out in the structure that is given."]}, "run_times": {"this_property": ["r²SCAN+rVV10 single point with band energies, 6 runs (11 atoms, 160 k-points, spin-polarised): from 73 s (bands at 1 k-point) to 4.0 min (bands at 92 k-points) on 16 vCPUs, summing to 13 min.", "BoltzTraP2, band interpolation and Boltzmann transport (11 atoms, 6 bands, 608 irreducible k-points): 8 s on 4 vCPUs (AMD EPYC).", "Together these used 3.5 vCPU-hours."]}}